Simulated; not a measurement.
{"formula": "LiB3O5", "space_group": "Pna2_1", "property": "the gap's shift by zero-point motion and by warming, and its slope", "method": {"name": "the gap with temperature, starting from the crystal as relaxed in r²SCAN", "program": "VASP 6.6.1; our DFT code; the learned potential PET-OMAD; the learned potential PET-MAD", "settings": {"functional": "r2SCAN"}, "run_in": "r²SCAN", "by_quantity": ["band gap: r²SCAN's gap plus its shift to 300 K, by r²SCAN's harmonic phonons, and in part a learned potential's expansion of a structure that it relaxed and DFT didn't", "slope of the gap with temperature, zero-point shift of the gap: r²SCAN's harmonic phonons, and in part a learned potential's expansion of a structure that it relaxed and DFT didn't"], "in_general": "Second-order perturbation theory (Allen, Heine and Cardona, non-adiabatic) shifts the ground state's band edges by PBEsol's or r²SCAN's harmonic phonons, corrected for long polar waves. Thermal expansion comes from a learned potential, which relaxes the crystal itself, and its effect from the ground state's method. Anharmonicity, spin–orbit coupling and excitons are omitted. PBE's zero-point shifts mostly lie within 25% of measured ones (Miglio and others, 2020), and slopes are usually too gentle. A run that names no functional takes r²SCAN where the tool allows that for the crystal, and otherwise PBEsol. In our tests on 15 crystals, r²SCAN's zero-point shifts were 40% over measured ones at the median. PBEsol's shifts are ABINIT's or Quantum ESPRESSO 7.5's, with our own pseudopotentials. r²SCAN's are VASP's, from displaced supercells. Our scripts join the sums and work out α, the expansion, supercells' force constants and, outside ABINIT, the longest waves."}, "caution": "Some of these results are doubtful; see the notes after them.", "structure": {"cell": {"a": 8.384, "b": 7.346, "c": 5.188}, "sites": [["Li", "4a", 0.0826, 0.0684, 0], ["B", "4a", 0.0093, 0.6647, 0.1367], ["B", "4a", 0.1576, 0.7486, 0.7589], ["B", "4a", 0.1949, 0.4422, 0.9405], ["O", "4a", 0.0589, 0.7986, 0.9628], ["O", "4a", 0.0853, 0.5032, 0.141], ["O", "4a", 0.1164, 0.2941, 0.7932], ["O", "4a", 0.1601, 0.8733, 0.5635], ["O", "4a", 0.2405, 0.5901, 0.7595]], "relaxed_in": "r²SCAN", "starting_structure": "a measured one from the Crystallography Open Database"}, "values": {"zero-point_shift_of_the_gap_with_r²SCAN's_phonons_in_meV": -1084, "shift_of_the_gap_at_300_K_from_the_static_crystal's_with_r²SCAN's_phonons_in_meV": -1219, "change_of_the_gap_with_temperature_near_300_K_with_r²SCAN's_phonons_in_meV/K": -0.946, "change_of_the_gap_with_temperature_near_300_K_at_a_fixed_lattice_with_r²SCAN's_phonons_in_meV/K": -0.879, "zero-point_shift_of_the_gap_at_a_fixed_lattice_with_r²SCAN's_phonons_in_meV": -1029, "shift_of_the_gap_at_300_K_at_a_fixed_lattice_with_r²SCAN's_phonons_in_meV": -1161, "band_gap_at_300_K_with_r²SCAN's_phonons_in_eV": 5.95, "Fröhlich_coupling_α_of_the_more_strongly_coupled_carrier_with_r²SCAN's_phonons": 5.8}, "notes_on_the_results": {"notes": ["The gap with temperature, by the non-adiabatic theory of Allen, Heine and Cardona in VASP, with r²SCAN's electrons and harmonic phonons in the ground state's own cell. Between the ground state's band edges this calculation has a gap of 7.17 eV.", "At a fixed lattice, zero-point motion moves the valence edge (at Γ) by +543 meV and the conduction edge (at Γ) by −486, and so the gap by −1029. At 300 K these are +606, −555 and −1161 meV.", "For comparison, the long-range field of polar phonons alone would bind a hole by 591 meV (α = 5.8, with ⟨√m⟩² = 5.4 electron masses), and an electron by 230 meV (α = 2.3, with ⟨√m⟩² = 0.8 electron masses). That is Fröhlich's αħω, with ε∞ = 2.6, ε₀ = 5.5 and a mean polar phonon of 102 meV. The Born charges and ε∞ are by perturbation theory in our DFT code, with r²SCAN.", "The phonons' mean energy is 83 meV. The atoms' root mean square displacements along one axis at 0 and 300 K are, in pm: Li 8.8 and 12.3; B 5.3 and 8.0; O 5.5 and 9.0.", "The thermal expansion is by the quasi-harmonic approximation to first order, in the learned potential PET-OMAD, on a structure that the potential relaxed and DFT didn't. Put on the ground state's own cell, it changes the volume by +1.42% at 0 K and +1.83% at 300 K, by which temperature it has changed a by +2.29%, b by +1.03% and c by −1.46%. In r²SCAN that moves the gap by −55 and −58 meV, with a slope of −0.067 meV/K near 300 K. A second learned potential, PET-MAD, gives its own expansion, likewise of a structure that it relaxed, by which the gap in r²SCAN moves by −68 and −79 meV, with a slope of −0.108 meV/K. Such potentials' expansions are typically 10 to 20% off measurement, and they often err on which axis expands more.", "In all, the gap lies −1084 meV from the static crystal's at 0 K, and −1219 meV at 300 K. Near 300 K it changes by −0.946 meV/K: −0.879 by vibrations and −0.067 by expansion. With r²SCAN's static gap of 7.16 eV, that leaves 5.95 eV at 300 K.", "The phonons were calculated in one supercell, of 144 atoms and with one wave vector for its electrons, and interpolated to a mesh of 10×10×14, with a correction for longer polar waves. Halving that mesh moves the shifts at 0 and 300 K by 7 and 2 meV, and the slope by 0.03 meV/K. A hole couples so strongly that it may well trap itself, which this theory leaves out. The sum's broadening, of 20 meV, makes the polar phonons' part of the slope a tenth or two too steep. The interpolation has the atoms' dipoles but not their quadrupoles, which overstates the piezoelectric coupling to sound, and can steepen the gap's fall by a few hundredths of a meV/K."], "on_the_method": {"caveats": ["A hole couples so strongly that it may well trap itself, which this theory leaves out.", "A second learned potential, PET-MAD, gives its own expansion, likewise of a structure that it relaxed, by which the gap in r²SCAN moves by −68 and −79 meV, with a slope of −0.108 meV/K. Such potentials' expansions are typically 10 to 20% off measurement, and they often err on which axis expands more."]}}, "run_times": {"this_calculation": ["Our DFT code, r²SCAN single point (36 atoms, 45 k-points): 9 s on 4 vCPUs (AMD EPYC).", "Our DFT code, r²SCAN single point, 7 runs (36 atoms, 120 k-points): 8 to 16 s each on 16 vCPUs, summing to 82 s.", "Our DFT code, r²SCAN DFPT permittivity and Born charges with their ground state (36 atoms, 45 k-points): 25 s on one H100 GPU.", "The learned potential PET-OMAD, relaxation, and quasi-harmonic phonons in supercells (36-atom unit cell): 9.1 min on 16 vCPUs (AMD EPYC).", "Our DFT code, r²SCAN single point with band energies, 10 runs (36 atoms, 45 k-points): from 11 s (bands at 23 k-points) to 21 s (bands at 39 k-points) on 16 vCPUs, summing to 2.8 min.", "The learned potential PET-MAD, relaxation, and quasi-harmonic phonons in supercells (36-atom unit cell): 12 min on 16 vCPUs (AMD EPYC)."]}}